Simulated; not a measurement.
{"series": "Knocking Si, kicked with any ligands of its own, off bare β-Si₃N₄(10-10), along the normal, after a modification (added HF)", "what_changes": "the coverage, and with it the site", "about": "These values are gathered from the members' own records, and the series may have further members that aren't given here. A pair of members is compared in the methods that have both. The methods disagree on it if two put it in opposite orders, each by more than any stated margin, and it's otherwise too close to tell if one is within that margin. Signs are counted likewise. A percentage is null where the mean size is within the margin. Agreement between methods doesn't show that they're right.", "quantities": [{"quantity": "the least kick that takes it off, in eV", "methods_and_checks": ["Molecular dynamics in r²SCAN in VASP, on few k-points, with each threshold found to within 3%. Where surfaces are compared, each has one site, chosen for its few bonds to the host, and beside a foreign atom if any is. It needn't be the easiest site. A group's atoms all get the same velocity, and the threshold for a recoil of just one of them could be quite different. A sample was searched again in other functionals. Three thresholds in r²SCAN were checked against electron-beam damage. A threshold's largest part is the energy to free an atom, which was checked by 24 elements' cohesive energies, without zero-point or spin–orbit terms. In r²SCAN those are a mean of 0.36 eV (6%) off, and the differences between elements 0.51 eV (25%), of which 94% have the right sign. The three thresholds meet the marks that were set beforehand, and those differences miss theirs, of 20%. Neither check has a surface of this sort, so it's unchecked."], "members": [{"member": "none: Si from atom 78, with 3 bonds to N", "r²SCAN": 14.0, "PBEsol": 14.0, "RPBE": 12.3}, {"member": "1 in the cell, or 0.8 per nm²: SiF from atom 90, with 3 bonds to N", "r²SCAN": 14.6}, {"member": "9 in the cell, or 6.8 per nm²: SiF₂ from atom 71, with 2 bonds to N", "r²SCAN": 13.2}]}, {"quantity": "the frozen removal energy, in eV", "methods_and_checks": ["In VASP, on few k-points. The energy to take the kicked atoms far away with every atom frozen, theirs and the slab's, as single points on the r²SCAN structure. The slab and the free atoms are each neutral, and each the lowest that a few starting spins led to. The other methods start from r²SCAN's electronic states, and only rVV10 has long-range dispersion. Nothing relaxes, so it's more than a desorption energy. It can't be measured."], "members": [{"member": "none: Si from atom 78, with 3 bonds to N", "r²SCAN": 13.45, "r²SCAN+rVV10": 13.63, "PBEsol": 13.89, "RPBE": 12.27, "HSE06": 13.97}, {"member": "1 in the cell, or 0.8 per nm²: SiF from atom 90, with 3 bonds to N", "r²SCAN": 12.45, "r²SCAN+rVV10": 12.64, "PBEsol": 12.33, "RPBE": 10.99, "HSE06": 12.94}, {"member": "9 in the cell, or 6.8 per nm²: SiF₂ from atom 71, with 2 bonds to N", "r²SCAN": 8.16, "r²SCAN+rVV10": 8.44, "PBEsol": 8.22, "RPBE": 6.95, "HSE06": 8.08}], "agreement": {"margin": 0.1, "all methods": {"on_each_member's_sign": {"agree": 3, "disagree": 0}, "on_each_pair's_order": {"agree": 3, "disagree": 0}}, "r²SCAN+rVV10 against r²SCAN": {"on_each_member's_sign": {"agree": 3, "disagree": 0}, "on_each_pair's_order": {"agree": 3, "disagree": 0}, "mean_difference": 0.217, "mean_absolute_difference_as_percent_of_the_mean_size": 1.9, "mean_absolute_difference_in_changes_between_members_as_percent_of_their_mean_size": 1.9}, "PBEsol against r²SCAN": {"on_each_member's_sign": {"agree": 3, "disagree": 0}, "on_each_pair's_order": {"agree": 3, "disagree": 0}, "mean_difference": 0.127, "mean_absolute_difference_as_percent_of_the_mean_size": 1.8, "mean_absolute_difference_in_changes_between_members_as_percent_of_their_mean_size": 10.6}, "RPBE against r²SCAN": {"on_each_member's_sign": {"agree": 3, "disagree": 0}, "on_each_pair's_order": {"agree": 3, "disagree": 0}, "mean_difference": -1.28, "mean_absolute_difference_as_percent_of_the_mean_size": 11.3, "mean_absolute_difference_in_changes_between_members_as_percent_of_their_mean_size": 5.3}, "HSE06 against r²SCAN": {"on_each_member's_sign": {"agree": 3, "disagree": 0}, "on_each_pair's_order": {"agree": 3, "disagree": 0}, "mean_difference": 0.31, "mean_absolute_difference_as_percent_of_the_mean_size": 3.2, "mean_absolute_difference_in_changes_between_members_as_percent_of_their_mean_size": 11.3}}}]}